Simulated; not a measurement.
{"formula": "RbSr2Nb3O10", "space_group": "P4/mmm", "property": "Seebeck coefficient against doping and temperature", "of": {"carriers": "holes"}, "method": {"name": "Boltzmann equation at a constant relaxation time, on HSE06's bands with spin–orbit coupling, as our own script fitted them to its levels and r²SCAN's", "program": "The DFT code and BoltzTraP2 26.3.1", "known_error": "In our only tests with gaps over 1 eV in r²SCAN, on three oxides and TiCoSb, whose gaps reach 2.2 eV, it fell short of all 14 measured coefficients, typically by a third. Our checks add no k-points between the lines that a note describes, so a value can occasionally be off by several times what they show, above all where many bands cross near an edge, as in a supercell."}, "notes": ["Each mass is that of one parabolic band with as many holes and the same conductivity or Seebeck coefficient.", "While one sign of carrier conducts, the coefficient depends on how the relaxation time changes with energy, and not on its length. The second set of values has scattering in proportion to the density of states, which in doped crystals missed measurements by more, nearly always falling short, and sometimes had the wrong sign.", "Doping only moves the Fermi level in the static crystal's bands, which is crude at 10²¹ per cm³. Phonon drag and polarons are left out, and whether the crystal can be so doped or so heated isn't calculated.", "The remaining notes are on the crystal's structure and ground state.", "The gap in r²SCAN is typically 20 to 30% too narrow, by our tests."], "caution": "Some of these results are doubtful; see the notes after them.", "values": {"net_doping_per_cm3": [1e+18, 1e+19, 1e+20, 1e+21], "seebeck_coefficient_microvolt_per_K": {"300 K": [757, 558, 360, 164], "600 K": [807, 609, 410, 209], "900 K": [832, 634, 435, 235]}, "seebeck_coefficient_with_scattering_by_density_of_states_microvolt_per_K": {"300 K": [743, 545, 349, 173], "600 K": [826, 628, 430, 232], "900 K": [846, 648, 449, 247]}, "seebeck_coefficient_by_axis_microvolt_per_K": {"a": {"300 K": [756, 558, 360, 164], "600 K": [807, 609, 410, 209], "900 K": [831, 633, 434, 233]}, "c": {"300 K": [null, null, null, null], "600 K": [null, null, null, null], "900 K": [null, null, null, null]}}, "conductivity_over_relaxation_time_1e18_per_ohm_m_s": {"300 K": [0.0085, 0.085, 0.86, 9.1], "600 K": [0.0091, 0.091, 0.91, 9.3], "900 K": [0.0092, 0.092, 0.93, 9.3]}, "conductivity_over_relaxation_time_by_axis_1e18_per_ohm_m_s": {"a": {"300 K": [0.013, 0.13, 1.3, 13], "600 K": [0.014, 0.14, 1.4, 14], "900 K": [0.014, 0.14, 1.4, 14]}, "c": {"300 K": [null, null, null, null], "600 K": [null, null, null, null], "900 K": [null, null, null, null]}}, "fermi_level_below_the_valence_band_top_eV": {"300 K": [-0.16, -0.1, -0.04, 0.04], "600 K": [-0.37, -0.25, -0.13, 0.01], "900 K": [-0.59, -0.41, -0.23, -0.03]}, "conductivity_mass_in_electron_masses": {"300 K": [3.3, 3.3, 3.3, 3.1], "600 K": [3.1, 3.1, 3.1, 3.0], "900 K": [3.0, 3.0, 3.0, 3.0]}, "seebeck_mass_in_electron_masses": {"300 K": [7.7, 7.7, 7.6, 7.0], "600 K": [5.7, 5.7, 5.6, 5.2], "900 K": [4.6, 4.6, 4.6, 4.3]}, "highest_power_factor_over_relaxation_time_1e10_W_per_m_K2_s": {"300 K": 24, "600 K": 41, "900 K": 51}, "doping_at_that_power_factor_per_cm3": {"300 K": 1e+21, "600 K": 1e+21, "900 K": 1e+21}, "seebeck_coefficient_at_that_power_factor_microvolt_per_K": {"300 K": 164, "600 K": 209, "900 K": 235}, "gap_of_these_bands_eV": 2.91}, "structure": {"cell": {"a": 3.933, "c": 15.24}, "sites": [["Rb", "1a", 0, 0, 0], ["Sr", "2g", 0, 0, 0.3543], ["Nb", "1d", 0.5, 0.5, 0.5], ["Nb", "2h", 0.5, 0.5, 0.2135], ["O", "2e", 0, 0.5, 0.5], ["O", "2h", 0.5, 0.5, 0.098], ["O", "2h", 0.5, 0.5, 0.372], ["O", "4i", 0, 0.5, 0.2407]], "relaxed_in": "r²SCAN", "starting_structure": "a measured one from the Crystallography Open Database"}, "ground_state": {"method": "r²SCAN", "program": "dft", "energy_above_hull_meV_per_atom": 0, "magnetic_order": "none"}, "notes_on_the_results": {"notes": ["The bands are r²SCAN's, corrected by a fit to HSE06's own levels at 36 k-points. Near the edges the fit misses a point that is left out of it by about 8 meV, on average.", "The bands have a gap of 2.91 eV, against a gap of 1.99 eV in r²SCAN with spin–orbit coupling.", "The sums count the calculated bands' states within 1.2 eV of the band edges, with BoltzTraP2's limit on the Fermi function's argument (fd._FD_XMAX) set to 60. For the second set, our script finds the mean squared velocity at each energy in bins of 0.005 meV, on up to eight randomly shifted k-meshes.", "BoltzTraP2 interpolated the bands from 504 k-points that symmetry leaves distinct, and misses further points near the edges by about 1 meV. The crystal's lattice planes lie up to 15.2 Å apart, so each k-point near a band edge was put on a line of 16 across the zone, at right angles to those planes. As a check, the sums were repeated with lines of half as many, and with a Fourier series that is smoother from one line to the next, each time with other random shifts. That changes the given tables of Seebeck coefficients and conductivities by 5% or less, with a coefficient's size taken as at least 86 μV/K and at most 500. Any that it changes by over 5%, or doesn't give, is null, as is an axis's coefficient wherever its conductivity is. So is any mass or power factor that rests on one, or itself changes by over 10%, or whose best doping isn't settled. The values along an axis are null wherever it conducts under 2% as well as the best, since the fit's errors of a few meV can exceed the bands' own dispersion along it.", "The values without an axis are for grains of all orientations side by side. It can conduct under 5% as well along c as it does at best, so the coefficient there is of little use.", "The highest power factor is sought among the dopings of 10¹⁷ to 10²¹ per cm³ that give the coefficient the carriers' own sign, and leave the Fermi level within 0.5 eV of the gap. At 300, 600 and 900 K it is still rising at one of those limits."]}, "run_times": {"this_property": ["r²SCAN+SOC single point with band energies, 6 runs (16 atoms, 36 k-points): from 8 s (bands at 6 k-points) to 24 s (bands at 59 k-points) on 16 vCPUs (AMD EPYC), summing to 88 s.", "Gaussian-process model of a hybrid's correction to the bands, 3 runs: 2 to 3 s each on 4 vCPUs (AMD EPYC), summing to 7 s.", "HSE06+SOC single point with band energies, 2 runs (16 atoms, 18 k-points, light settings): 61 s (bands at 12 k-points) and 2.3 min (bands at 18 k-points) on 16 vCPUs.", "r²SCAN+SOC single point with band energies, 4 runs (16 atoms, 36 k-points): from 61 s to 2.1 min (both of those: bands at 90 k-points) on 16 vCPUs (Intel Xeon), summing to 5.5 min.", "BoltzTraP2, band interpolation and Boltzmann transport, 3 runs (16 atoms, 13 bands): from 23 s to 36 s (both of those: 504 irreducible k-points) on 4 vCPUs (AMD EPYC), summing to 86 s.", "Together these used 2.8 vCPU-hours."]}}